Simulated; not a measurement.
{"formula": "HgIn4P4S", "space_group": "R3m", "property": "Pockels effect", "method": {"name": "r²SCAN perturbation theory for χ⁽²⁾, the Raman tensors and the Born charges, and r²SCAN+rVV10 finite displacements for the vibrations at Γ, in a clamped cell at 0 K and at low optical frequency", "program": "The DFT code, with our own scripts for combining those by Veithen, Gonze and Ghosez's formula", "known_error": "In our tests on three crystals whose gaps in r²SCAN are under 1.5 eV, CdSe's r was 0.9 times the measured one, GaAs's 1.4 times, and CuCl's had the wrong sign."}, "notes": ["r is in Voigt's notation, with x along a and z along c. Symmetry gives the entries that aren't listed, and all change sign in the inverted crystal.", "Each largest value is over all polarisations of the light and directions of the field. The field's sense, which isn't given, is the one that makes r positive, and its parts' signs follow that.", "A field E changes the refractive index n by −n³rE/2.", "The tests that give the known error had no compound of Hg.", "The values leave out spin–orbit coupling.", "The remaining notes are on the crystal's structure and ground state.", "Without spin–orbit coupling, a narrow gap in r²SCAN+rVV10 of a compound of Sb, Te, Hg or Tl can be too wide as well as too narrow."], "structure": {"cell": {"a": 4.158, "c": 51.099}, "sites": [["Hg", "3a", 0, 0, 0], ["In", "3a", 0, 0, 0.1974], ["In", "3a", 0, 0, 0.3976], ["In", "3a", 0, 0, 0.5969], ["In", "3a", 0, 0, 0.7975], ["P", "3a", 0, 0, 0.0481], ["P", "3a", 0, 0, 0.2474], ["P", "3a", 0, 0, 0.4477], ["P", "3a", 0, 0, 0.8475], ["S", "3a", 0, 0, 0.6455]], "relaxed_in": "r²SCAN+rVV10", "starting_structure": "a calculated one, made by putting other elements into a structure from the Materials Project or the Crystallography Open Database and relaxing it with the learned potential PET-OMat"}, "values": {"largest_r_pm_per_V": 7.3, "largest_n3r_pm_per_V": 212, "largest_n3r_over_the_permittivity_along_the_field_pm_per_V": 14.2, "of_the_largest_r": {"light_polarised": "at θ = 62° from z and φ = −30° from x", "field": "at θ = 77° from z and φ = −30° from x", "electrons_part_pm_per_V": 4.6, "ions_part_pm_per_V": 2.7, "clamped_permittivity_along_the_field": 15.0, "vibrations_that_give_most": [{"frequency_cm-1": 22, "part_pm_per_V": 2.01, "kinetic_energy": "69% on Hg and 22% on In"}, {"frequency_cm-1": 167, "part_pm_per_V": 1.3, "kinetic_energy": "92% on S"}, {"frequency_cm-1": 304, "part_pm_per_V": -0.69, "kinetic_energy": "80% on P and 20% on In"}]}, "r_pm_per_V": {"r22": 4.55, "r51": 4.31, "r13": 2.74, "r33": -2.34}, "electrons_parts_pm_per_V": {"r22": 2.87, "r51": 2.65, "r13": 2.72, "r33": -3.78}, "ions_parts_pm_per_V": {"r22": 1.68, "r51": 1.66, "r13": 0.02, "r33": 1.43}, "refractive_indices_for_light_polarised": {"across c": 3.065, "along c": 3.108}}, "ground_state": {"method": "r²SCAN+rVV10", "program": "dft", "energy_above_hull_meV_per_atom": 26, "magnetic_order": "none"}, "notes_on_the_results": {"notes": ["The electrons' response keeps r²SCAN's own gap, which is about 0.8 eV on its k-mesh, though a mesh can miss the band edges. The cell is clamped, as above its acoustic resonances, so the part that a piezoelectric strain adds is left out.", "The product n³r is largest for about the same light and field as r.", "The ratio of n³r to the clamped permittivity along the field is largest for about the same light and field as r."]}, "run_times": {"this_property": ["r²SCAN DFPT Raman tensors and χ⁽²⁾ with their ground state (10 atoms, 49 k-points, 392-point k-mesh for the density and further k-points of its own for the field's response): 15 min on 16 vCPUs (AMD EPYC).", "r²SCAN+rVV10 finite-difference Γ-point phonons with their ground state (10 atoms, 196 k-points): 78 s on 16 vCPUs (AMD EPYC).", "r²SCAN DFPT permittivity and Born charges with their ground state (10 atoms, 196 k-points, further k-points of its own for the field's response): 1.8 min on 16 vCPUs (AMD EPYC).", "Together these used 4.8 vCPU-hours."]}}